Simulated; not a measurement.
{"subject": "β-Ga₂O₃ with Pb on 8.33% of the Ga sites (3.2×10²¹ cm⁻³)", "series": ["Dopants on 8.33% of the Ga sites of β-Ga₂O₃ (3.2×10²¹ cm⁻³)", "Pb on Ga in β-Ga₂O₃"], "host": {"name": "β-Ga₂O₃", "space_group": "C2/m", "conventional_vectors_ang": {"a": [12.256, 0.0, 0.005], "b": [0.0, 3.04, 0.0], "c": [-1.389, 0.0, 5.641]}, "about": "Its lattice was relaxed beforehand in our DFT code, with r²SCAN.", "conduction_edge_at": "Γ", "valence_edge_at": "a point 0.70 Å⁻¹ from Γ"}, "cell": {"about": "One neutral dopant in a periodic cell with the undoped lattice, so the dopants form an ordered array, all of them substitutional, with no pairs, clusters or compensating defects. It doesn't show whether so much can be dissolved, or how much of it would be active in a real sample. In particular, one neutral dopant can't form a negative DX centre by taking another's electron.", "formula": "Ga11O18Pb", "nearest_dopants_apart_ang": 5.8, "vectors_ang": [[-1.389, 0.0, 5.641], [6.128, 4.56, 0.002], [-6.128, 4.56, -0.002]]}, "structure": {"method": "r²SCAN in VASP 6.6.1 (our patched build), on a k-mesh of 4×4×4, shifted off Γ, with our own optimiser. PBEsol first relaxed 12 starts with no symmetry in a cell of 60 atoms: the dopant on each of the 2 distinct sites, and on the best one or two, with its neighbours moved out or in, with a bond broken in either of two ways, and shaken. r²SCAN then relaxed the lowest few there, each with the symmetry that it nearly had, and the best once more with no symmetry and a bond stretched. The lowest, and up to three others that might be lower at this concentration, were then relaxed in this cell. A form with less symmetry is taken only if it's lower by about 0.03 eV. In r²SCAN, a dopant whose valence differs from the replaced atom's began with a moment, and unless one is given lost it, or was lower without it. A hybrid's own relaxation, which wasn't run, might trap a carrier that this leaves free.", "site": "Ga 4i, beside 6 O", "point_group": "m", "keeps_the_site's_symmetry": true, "dopant's_move_ang": 0.28, "bonds_ang": ["O 2.182", "O 2.205", "O 2.205", "O 2.283", "O 2.335", "O 2.335"], "moment_bohr_magnetons": 0.77, "the_replaced_atom's_bonds_ang": ["O 1.938", "O 1.945", "O 1.945", "O 2.012", "O 2.073", "O 2.073"], "atoms_near_the_dopant_ang": ["Pb 0.000 0.000 0.000", "O 2.182 0.000 -0.047", "O -0.612 1.847 1.039", "O -0.612 -1.846 1.039", "O -2.036 0.000 -1.032", "O 0.132 1.627 -1.670", "O 0.132 -1.627 -1.670"], "other_forms": [{"energy_over_it_eV": 0.47, "site": "Ga 4i, beside 4 O", "point_group": "m", "keeps_the_site's_symmetry": true, "dopant's_move_ang": 0.03, "bonds_ang": ["O 2.065", "O 2.093", "O 2.093", "O 2.096"]}]}, "lattice_strain": {"method": "r²SCAN in VASP 6.6.1 (our patched build): the doped cell's stress, less the undoped cell's and corrected for the plane waves' cutoff and the forces left on its atoms, over the host's stiffness. This is the strain that would free the cell, to first order, averaged over the dopant's orientations. It includes the free carriers' own effect. The bands below are at the undoped lattice, and the gap's further change is the undoped host's under this strain, in r²SCAN.", "known_error": "Against measured lattices, for 17 dopants in Si, Ge, diamond, GaAs, GaSb and two oxides, the median error in the strain over the dopants' density was 0.25 Å³, or 9%, with every sign right, which passed our check. In those oxides, Nb's in SrTiO₃ was 1% too large, and Sn's in In₂O₃ 37% too small. It has no layered host.", "mean_linear_strain_percent": 1.517, "by_axis_percent": {"along a": 1.305, "along b": 2.153, "normal to a and b": 1.095}, "linear_strain_over_the_dopants'_density_ang3": 4.78, "gap's_further_change_eV": -0.363}, "bands": {"method": "Each method is a self-consistent run in VASP 6.6.1 (our patched build) on the structure above, with a Gaussian smearing of 0.08 eV and no spin–orbit coupling. Our own script unfolds its orbitals by projecting them on the host's Bloch states. A doped cell's band edge is where most of the weight of the host's edge state has gone, so the dopant's own states may lie in the gap beyond it. Where the dopant splits degenerate states, an edge or valley is the mean of those that fold onto one k-point of the cell. Changes are from the same cell with no dopant, and an edge's own shift is against the mean potential at the cores of the host's atoms beyond the dopant's neighbours. A share on an atom is that of the weight within all the atoms' spheres. Carriers count as free where over half of their orbital (or 35%, if that gives a whole number of them) lies on the host's few states nearest the edge, or nearly all on its nearest dozen, and the edge itself holds some. Two filled orbitals that share one such state evenly count as one. The plane waves reach 430 eV, with the PAW files Ga_d_GW, O_GW and Pb_d_GW. HSE06 takes Pb_d for the dopant. Levels are from the doped cell's valence edge, and their ranges are over the k-points that were run. The dopant's own are the states with over a quarter of their weight on it, within the energies that were looked at. For these levels, an edge that isn't well defined is taken as the undoped cell's, aligned by the potential at the cores, or, in a cell with no free carriers or partly filled band, as its lowest empty level, if that is higher.", "known_error": "Which of a dopant's carriers are bound, and its own levels, weren't checked against measurements, and one dopant in a cell can't be a mixture of charge states. Mo on 6.25% of In₂O₃'s In sites has no free electrons here in HSE06, though measured Mo-doped films have 2 to 5×10²⁰ cm⁻³. In our tests on F in ZnO and Al in Si, a cutoff of 620 eV with finer grids moved the meta-GGAs' change of gap, Fermi level and mass by at most 1%. For Al in 54 atoms of Si, a finer k-mesh moved HSE06's by 3%, 1% and under 1%. The array's shape matters. For 147 dopants in two shapes of cell, scaled to one concentration, r²SCAN's change of gap differed by a median of 0.012 eV (28% of it), and for one in ten by over 0.04 eV, or more than its own size. ", "HSE06, a screened hybrid": {"k_mesh": "3×3×3, through Γ", "spin": "It was started with a moment, and the array's moments are all parallel. An edge's level is the two spins' mean.", "outcome": "It gives no free carriers.", "moment_bohr_magnetons": {"cell": 1.0, "in_the_dopant's_sphere": 0.3, "in_its_neighbours'": 0.59}, "undoped_gap_eV": 4.151, "conduction_edge": {"note": "It isn't well defined, since the dopant spreads its weight over levels that lie well apart.", "split_in_the_majority_spin_between": [{"shift_eV": -2.137, "weight_percent": 48}, {"shift_eV": 0.985, "weight_percent": 48}]}, "valence_edge": {"shift_eV": -0.027, "weight_kept_percent": 76, "on_the_dopant_percent": 0.5, "minority_spin_over_majority_eV": 0.091}, "gap_between_the_cell's_filled_and_empty_bands_at_the_k_points_run_eV": 0.357, "impurity_bands_in_the_gap": [{"spin": "majority", "range_at_its_few_k_points_eV": [2.04, 2.84], "on_the_dopant_percent": 36, "on_its_neighbours_percent": 53, "can_hold_electrons": 1}, {"spin": "minority", "range_at_its_few_k_points_eV": [3.19, 4.32], "on_the_dopant_percent": 35, "on_its_neighbours_percent": 51, "can_hold_electrons": 1}], "dopant's_own_levels": [{"shell": "s", "spin": "majority", "range_at_its_few_k_points_eV": [2.44, 2.79], "on_the_dopant_percent": 36}, {"shell": "s", "spin": "minority", "range_at_its_few_k_points_eV": [3.76, 4.26], "on_the_dopant_percent": 36}], "energies_looked_at_eV": [-1.0, 7.7], "notes": ["Its k-mesh is too coarse to give a wide band's mean level or filling, and may part one such band into several entries."]}, "r²SCAN, a meta-GGA": {"k_mesh": "6×6×6, shifted off Γ", "spin": "It was started with a moment, and the array's moments are all parallel. An edge's level is the two spins' mean.", "outcome": "The dopant mixes so strongly with the host's conduction band that its electrons are neither clearly free nor clearly bound, so they are given no number, Fermi level or mass.", "moment_bohr_magnetons": {"cell": 0.84, "in_the_dopant's_sphere": 0.29, "in_its_neighbours'": 0.51}, "undoped_gap_eV": 2.965, "conduction_edge": {"note": "It isn't well defined, since the dopant spreads its weight over levels that lie well apart.", "split_in_the_majority_spin_between": [{"shift_eV": -1.374, "weight_percent": 58}, {"shift_eV": 1.059, "weight_percent": 39}]}, "valence_edge": {"shift_eV": -0.042, "weight_kept_percent": 81, "on_the_dopant_percent": 0.5, "minority_spin_over_majority_eV": 0.053}, "gap_between_the_cell's_filled_and_empty_bands_at_the_k_points_run_eV": -0.474, "impurity_bands_in_the_gap": [{"spin": "majority", "mean_eV": 2.32, "range_eV": [1.63, 2.52], "filled_percent": 92, "on_the_dopant_percent": 38, "on_its_neighbours_percent": 50, "can_hold_electrons": 1}, {"spin": "minority", "mean_eV": 2.86, "range_eV": [2.05, 3.1], "filled_percent": 8, "on_the_dopant_percent": 38, "on_its_neighbours_percent": 49, "can_hold_electrons": 1}], "dopant's_own_levels": [{"shell": "s", "lies": "in the gap", "spin": "majority", "mean_eV": 2.33, "range_eV": [1.76, 2.52], "filled_percent": 92, "on_the_dopant_percent": 38}, {"shell": "s", "lies": "in the gap", "spin": "minority", "mean_eV": 2.88, "range_eV": [2.19, 3.1], "filled_percent": 6, "on_the_dopant_percent": 38}], "energies_looked_at_eV": [-1.1, 6.5], "notes": ["The cell's own gap is negative, as its filled and empty bands overlap."]}, "TASK, a meta-GGA made for band gaps": {"k_mesh": "6×6×6, shifted off Γ", "spin": "It was started with a moment, and the array's moments are all parallel. An edge's level is the two spins' mean.", "outcome": "The dopant mixes so strongly with the host's conduction band that its electrons are neither clearly free nor clearly bound, so they are given no number, Fermi level or mass.", "moment_bohr_magnetons": {"cell": 0.98, "in_the_dopant's_sphere": 0.37, "in_its_neighbours'": 0.61}, "undoped_gap_eV": 4.06, "conduction_edge": {"note": "It isn't well defined, since the dopant spreads its weight over levels that lie well apart.", "split_in_the_majority_spin_between": [{"shift_eV": -2.135, "weight_percent": 43}, {"shift_eV": 0.836, "weight_percent": 53}]}, "valence_edge": {"shift_eV": -0.032, "weight_kept_percent": 80, "on_the_dopant_percent": 0.5, "minority_spin_over_majority_eV": 0.082}, "gap_between_the_cell's_filled_and_empty_bands_at_the_k_points_run_eV": -0.026, "conduction_band_at_the_level_that_one_electron_for_each_dopant_would_reach": {"slope_over_the_undoped_band's": 0.92, "with_only_the_seven_nearest_put_down_to_the_array": 0.88, "with_the_array's_own_slowing": 0.75, "weight_kept_percent": 72, "on_the_dopant_percent": 4.3, "mostly_in_its_shell": "s", "on_the_replaced_atom_when_undoped_percent": 4.1}, "impurity_bands_in_the_gap": [{"spin": "majority", "mean_eV": 2.47, "range_eV": [1.96, 2.64], "filled_percent": 99, "on_the_dopant_percent": 39, "on_its_neighbours_percent": 51, "can_hold_electrons": 1}, {"spin": "minority", "mean_eV": 3.23, "range_eV": [2.61, 3.43], "filled_percent": 1, "on_the_dopant_percent": 40, "on_its_neighbours_percent": 49, "can_hold_electrons": 1}], "dopant's_own_levels": [{"shell": "s", "lies": "in the gap", "spin": "majority", "mean_eV": 2.47, "range_eV": [2.04, 2.64], "filled_percent": 99, "on_the_dopant_percent": 39}, {"shell": "s", "lies": "in the gap", "spin": "minority", "mean_eV": 3.23, "range_eV": [2.71, 3.43], "filled_percent": 1, "on_the_dopant_percent": 40}], "energies_looked_at_eV": [-1.1, 7.6], "notes": ["The cell's own gap is negative, as its filled and empty bands overlap."]}, "LAK, a meta-GGA made for gaps and bonding": {"k_mesh": "6×6×6, shifted off Γ", "spin": "It was started with a moment, and the array's moments are all parallel. An edge's level is the two spins' mean.", "outcome": "The dopant mixes so strongly with the host's conduction band that its electrons are neither clearly free nor clearly bound, so they are given no number, Fermi level or mass.", "moment_bohr_magnetons": {"cell": 0.97, "in_the_dopant's_sphere": 0.36, "in_its_neighbours'": 0.59}, "undoped_gap_eV": 3.246, "conduction_edge": {"note": "It isn't well defined, since the dopant spreads its weight over levels that lie well apart.", "split_in_the_majority_spin_between": [{"shift_eV": -1.637, "weight_percent": 52}, {"shift_eV": 0.993, "weight_percent": 45}]}, "valence_edge": {"shift_eV": -0.037, "weight_kept_percent": 81, "on_the_dopant_percent": 0.5, "minority_spin_over_majority_eV": 0.067}, "gap_between_the_cell's_filled_and_empty_bands_at_the_k_points_run_eV": -0.116, "impurity_bands_in_the_gap": [{"spin": "majority", "mean_eV": 2.26, "range_eV": [1.65, 2.45], "filled_percent": 98, "on_the_dopant_percent": 38, "on_its_neighbours_percent": 50, "can_hold_electrons": 1}, {"spin": "minority", "mean_eV": 3.14, "range_eV": [2.34, 3.39], "filled_percent": 2, "on_the_dopant_percent": 39, "on_its_neighbours_percent": 48, "can_hold_electrons": 1}], "dopant's_own_levels": [{"shell": "s", "lies": "in the gap", "spin": "majority", "mean_eV": 2.27, "range_eV": [1.76, 2.45], "filled_percent": 98, "on_the_dopant_percent": 38}, {"shell": "s", "lies": "in the gap", "spin": "minority", "mean_eV": 3.16, "range_eV": [2.47, 3.39], "filled_percent": 1, "on_the_dopant_percent": 39}], "energies_looked_at_eV": [-1.1, 6.8], "notes": ["The cell's own gap is negative, as its filled and empty bands overlap."]}}, "run_times": ["PBEsol relaxation of a doped cell in VASP, 12 runs (60 atoms): 202 to 488 s each on 8 vCPUs (AMD EPYC).", "r²SCAN relaxation of a doped cell in VASP, 5 runs (30 to 60 atoms): 806 to 6,362 s each on 32 vCPUs (AMD EPYC).", "r²SCAN stress of the doped cell in VASP (30 atoms): 1,131 s on 32 vCPUs (Intel Xeon).", "r²SCAN stress of the undoped cell in VASP (30 atoms): 1,010 s on 16 vCPUs (AMD EPYC).", "r²SCAN bands of the doped cell in VASP (30 atoms): 1,058 s on 32 vCPUs (AMD EPYC).", "r²SCAN bands of the undoped cell in VASP (30 atoms): 691 s on 16 vCPUs (AMD EPYC).", "TASK bands of the doped cell in VASP (30 atoms): 1,682 s on 32 vCPUs (AMD EPYC).", "TASK bands of the undoped cell in VASP (30 atoms): 1,101 s on 16 vCPUs (AMD EPYC).", "LAK bands of the doped cell in VASP (30 atoms): 669 s on 32 vCPUs (AMD EPYC).", "LAK bands of the undoped cell in VASP (30 atoms): 1,104 s on 16 vCPUs (AMD EPYC).", "HSE06 bands of the doped cell in VASP (30 atoms): 4,477 s on 32 vCPUs (AMD EPYC).", "HSE06 bands of the undoped cell in VASP (30 atoms): 2,550 s on 32 vCPUs (AMD EPYC)."]}